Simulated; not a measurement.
{"formula": "Li4GeS4", "space_group": "Pnma", "property": "the band gap in the modified Becke–Johnson potential, a semilocal stand-in for a hybrid", "method": {"name": "the mBJ potential, starting from the crystal as relaxed in r²SCAN", "program": "VASP 6.6.1", "run_in": "mBJ", "in_general": "Tran and Blaha's potential (2009) is made for gaps. It is self-consistent on the ground state's structure and magnetic order, without spin–orbit coupling. In our tests against measured gaps, it erred by 0.2 eV without bias for 29 common s–p semiconductors, where r²SCAN was 0.55 too low. mBJ averaged 0.7 too low for wide-gap insulators, 0.4 for empty d shells and 1.3 for copper(I). Open d shells can be far off. VASP gives the potential and its levels, and our own scripts find the band edges.", "caveats": ["The authors of mBJ fitted its two parameters to the measured band gaps of 23 solids, and this crystal may have been among them."]}, "structure": {"cell": {"a": 14.056, "b": 7.744, "c": 6.172}, "sites": [["Li", "4a", 0, 0, 0], ["Li", "4c", 0.0874, 0.25, 0.3724], ["Li", "8d", 0.1778, 0.5012, 0.8135], ["Ge", "4c", 0.4112, 0.25, 0.851], ["S", "4c", 0.0621, 0.25, 0.7684], ["S", "4c", 0.414, 0.25, 0.2091], ["S", "8d", 0.1563, 0.5141, 0.2186]], "relaxed_in": "r²SCAN", "starting_structure": "a measured one from the Crystallography Open Database"}, "values": {"band_gap_in_mBJ_in_eV": 3.66, "excess_of_the_least_direct_gap_over_the_band_gap_in_mBJ_in_eV": 0.09}, "notes_on_the_results": {"notes": ["Band gap in mBJ, by VASP, on the structure that r²SCAN gave: 3.66 eV, indirect, from Γ to a point near k = (0, 0, 0.33). The least direct gap is 3.75 eV, at Γ. Here k is in the reciprocal axes of the conventional cell.", "The potential's strength c, which follows from the cell's mean of |∇ρ|/ρ, is 1.27. Becke and Johnson's own potential has c = 1.", "Band gap in r²SCAN itself, by our DFT code in the ground state: 2.97 eV, indirect, from Γ to a point near k = (0, 0, 0.33)."]}, "run_times": {"this_calculation": ["VASP, mBJ ground state and band-edge search (36 atoms, 18 k-points): 16 min on 16 vCPUs (AMD EPYC)."]}}